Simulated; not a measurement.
{"formula": "BeGa2S4", "space_group": "I-4", "property": "orbital make-up of the electronic states", "method": {"name": "r²SCAN, with Löwdin's projections of the states", "program": "our DFT code", "known_error": "In our tests on 61 crystals, our DFT code and VASP agreed within 0.05 eV on a centre and 1 point on a share nine times in ten, but another choice of orbitals often changes a share by 10 to 60% of itself, and typically moves a centre by 0.1 eV, or by 0.3 for an early metal's d and 0.7 for a metal's p."}, "notes": ["Our DFT code projects the states on free atoms' orbitals, made orthogonal by Löwdin's method, and our own script averages over energy, so counts and shares are approximate.", "A shell's centre is the mean energy of the middle 80% of its filled states, over all its element's atoms, and its marks are the means around their 10% and 90% points. Its count includes its share of the bonds, so a formally empty shell has one too.", "Energies are from the valence-band top, and states are counted down to −17 eV. A shell may have gaps between its marks, so its centre is a mean and needn't be a level. Weight in a distant band can pull a mark far out, and the centre too.", "The shares of the highest filled and the lowest empty state are means over any states that are degenerate with them. Those within 0.3 eV can differ, since a flatter band nearby can outweigh that state.", "The rest of the states lies in shells that aren't named, such as most elements' outer s, or in no orbital, as between the atoms.", "The remaining notes are on the crystal's structure and ground state.", "The gap in r²SCAN is typically 20 to 30% too narrow, by our tests."], "structure": {"cell": {"a": 5.099, "c": 10.336}, "sites": [["Be", "2a", 0, 0, 0], ["Ga", "2b", 0, 0, 0.5], ["Ga", "2c", 0, 0.5, 0.25], ["S", "8g", 0.2279, 0.2452, 0.8764]], "relaxed_in": "r²SCAN", "starting_structure": "a guess, made by putting other elements into another crystal's structure, and relaxing or resizing it with learned potentials"}, "values": {"filled_shells": {"Ga 4s": {"electrons_per_atom": 0.9, "centre_eV": -7.23, "lower_mark_eV": -13.3, "upper_mark_eV": -4.1}, "Ga 4p": {"electrons_per_atom": 1.6, "centre_eV": null, "lower_mark_eV": null, "upper_mark_eV": -1.7}, "S 3p": {"electrons_per_atom": 4.5, "centre_eV": -2.46, "lower_mark_eV": -5.5, "upper_mark_eV": -0.5}}, "shares_within_0.3_eV_of_the_valence_band_top_percent": {"S 3p": 94, "Ga 4p": 1, "the rest": 4}, "shares_within_0.3_eV_of_the_conduction_band_bottom_percent": {"Ga 4s": 34, "S 3p": 25, "Ga 4p": 12, "the rest": 30}, "shares_of_the_highest_filled_state_percent": {"S 3p": 96, "Ga 4p": 1, "the rest": 4}, "shares_of_the_lowest_empty_state_percent": {"Ga 4s": 40, "S 3p": 23, "the rest": 37}}, "ground_state": {"method": "r²SCAN", "program": "our DFT code", "energy_above_hull_meV_per_atom": 6, "magnetic_order": "none"}, "notes_on_the_results": {"notes": ["Part of Ga 4p lies far down, among the s bands, which pull its lower mark down to −12.8 eV, and can pull its centre too, which comes out at −5.72 eV, so neither is given as a value.", "The remaining notes are on the crystal's structure and ground state.", "The crystal lies 6 meV per atom above another structure of this formula, one from OQMD in space group I-42m."]}, "run_times": {"this_property": ["Our DFT code, r²SCAN single point with density of states (7 atoms, 6×6×6 k-mesh, 12×12×12 k-mesh for the density of states): 10 s on 16 vCPUs (AMD EPYC)."]}}